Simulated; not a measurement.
{"material": "AuAl₂ with Pd on 1 of 7 Au sites and Bi on 7 of 14 Al sites", "family": "alloyed compounds of solder joints and wire bonds", "design": {"compound": "AuAl2", "pad_additive": "Pd", "pad_percent": 20, "solder_additive": "Bi", "solder_percent": 50}, "formula": "Au6PdAl7Bi7", "started_from": "a measured structure of the plain compound (Wyckoff, Crystal Structures, volume 1, 1963; Crystallography Open Database 9008999)", "space_group_of_that_start": "Fm-3m", "method": "r²SCAN, at 0 K, with the cell and atoms relaxed and without spin–orbit coupling", "check_against_measurements": {"summary": "For plain compounds the change of volume passed its check against diffraction, where differences between two missed by 1.6 percentage points (root mean square, 106 crystals), or 2.1 for those of Fe and Co (19). So did an additive's effect on it in alloys without Fe or Co, missing by 0.8 in 10 series. The heat was compared with calorimetry on 52 crystals, and on 11 additions, whose effects it missed by 3.7 kJ for each mole of atoms, against a bar of 2.5, and the energy above rivals is unchecked.", "properties": {"change of volume": {"bar": "missed, with an error in an additive's effect of 1.01 percentage points in alloys with Fe or Co, the only ones that missed, against a bar of 1 and 1.7 for predicting no change", "least_change_taken_as_resolved": "2.2 percentage points"}, "heat of reaction": {"bar": "missed, with an error in a change of 11 kJ for each mole of atoms, against a bar of 8 and 27 for predicting no change", "least_change_taken_as_resolved": "11.1 kJ/mol of atoms"}}}, "warnings": "The compound is in the lowest of the ordered structures that were tried, which isn't always the one that is known, and it may form only when hot or under pressure. Most measured compounds of Cu, Ni, Fe and Co give out more heat than is calculated, so a positive heat needn't mean that one doesn't form. The rivals are the elements and a list of binary compounds, calculated in the same way, with no solid solutions or ternary compounds. Phonons aren't tested.", "volume_change_on_forming_from_the_solid_elements_percent": 2.18, "heat_of_formation_kJ_per_mole_of_atoms": -19.19, "energy_above_its_rivals_kJ_per_mole_of_atoms": 11.7, "rivals_lowest_mixture_by_shares_of_the_atoms": {"Bi": 0.333, "AuAl": 0.571, "PdAl": 0.095}, "largest_move_of_an_atom_on_relaxing_angstrom": 0.96, "largest_strain_of_the_cells_shape_percent": 16.8, "passes_the_test_of_stability": false, "test_of_stability": "On relaxing, no atom moves by over 0.6 Å and the cell's shape strains by at most 12%. The crystal also lies at most 5 kJ for each mole of atoms above its rivals, or, if the compound without additives already lies above its own rivals, at most 5 kJ more than that.", "volume_cubic_angstrom_per_atom": 23.819, "density_g_per_cm3": 9.76, "structure_before_relaxing": {"cell_angstrom": [[8.0544, 0.0, 0.0], [-1.3424, 7.9418, 0.0], [-1.3424, -1.5884, 7.7813]], "symbols": ["Au", "Al", "Al", "Au", "Bi", "Al", "Au", "Bi", "Al", "Au", "Al", "Bi", "Au", "Bi", "Bi", "Au", "Al", "Bi", "Pd", "Al", "Bi"], "fractional_positions": [[0.0, 0.0, 0.0], [0.32143, 0.03571, 0.89286], [0.96429, 0.10714, 0.67857], [0.14286, 0.57143, 0.28571], [0.46429, 0.60714, 0.17857], [0.10714, 0.67857, 0.96429], [0.28571, 0.14286, 0.57143], [0.60714, 0.17857, 0.46429], [0.25, 0.25, 0.25], [0.57143, 0.28571, 0.14286], [0.89286, 0.32143, 0.03571], [0.53571, 0.39286, 0.82143], [0.42857, 0.71429, 0.85714], [0.75, 0.75, 0.75], [0.39286, 0.82143, 0.53571], [0.71429, 0.85714, 0.42857], [0.03571, 0.89286, 0.32143], [0.67857, 0.96429, 0.10714], [0.85714, 0.42857, 0.71429], [0.17857, 0.46429, 0.60714], [0.82143, 0.53571, 0.39286]]}, "structure_after_relaxing": {"cell_angstrom": [[9.3992, 0.1361, -0.1864], [-1.4431, 7.3653, 0.1112], [-1.7333, -1.4246, 7.2237]], "symbols": ["Au", "Al", "Al", "Au", "Bi", "Al", "Au", "Bi", "Al", "Au", "Al", "Bi", "Au", "Bi", "Bi", "Au", "Al", "Bi", "Pd", "Al", "Bi"], "fractional_positions": [[0.03566, 0.00694, 0.00174], [0.27549, 0.02993, 0.89885], [0.98796, 0.11685, 0.6791], [0.14131, 0.56455, 0.27878], [0.466, 0.62173, 0.22978], [0.08887, 0.67597, 0.95958], [0.22731, 0.15039, 0.57565], [0.64482, 0.16383, 0.50992], [0.23323, 0.25147, 0.26155], [0.47709, 0.23541, 0.16338], [0.95985, 0.32098, 0.01091], [0.49153, 0.39682, 0.83057], [0.33739, 0.70664, 0.88003], [0.78223, 0.73734, 0.73535], [0.37068, 0.84268, 0.55906], [0.81034, 0.88224, 0.404], [0.05737, 0.89001, 0.31381], [0.71311, 1.02805, 0.0726], [0.9175, 0.42539, 0.70344], [0.15364, 0.46147, 0.60387], [0.82849, 0.49136, 0.32801]]}, "additives_sites": "One ordered arrangement, the lowest that the learned potential PET-MAD found on relaxing candidates. It also gave the starting volume.", "run_times": ["search of arrangements with the learned potential PET-MAD (21 atoms): 167 s on 16 vCPUs (AMD EPYC).", "r²SCAN relaxation of the cell, 2 runs (21 atoms): 1,459 to 1,963 s each on 16 vCPUs (Intel Xeon).", "r²SCAN bands in the DFT code (21 atoms): 125 s on 16 vCPUs (AMD EPYC)."]}